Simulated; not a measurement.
{"material": "amorphous SiO₂/largely crystalline HfO₂ with an oxide layer of 75% Y and 25% Mg", "family": "dipole layers between amorphous silica and largely crystalline hafnia", "design": {"dopant": "Mg", "codopant": "Y", "share": 75}, "added_cations_1e14_per_cm2": {"Mg": 1.81, "Y": 5.44}, "method": "Learned potentials made this structure. NEP89 quenched the two films, and PET-MAD relaxed them, and then, with every mass set to 25 u, melted the middle of the stack at 5000 K, held it at 3200 K for 4.5 ps, cooled it to 1400 K in 9 ps and then to 100 K, and relaxed it. r²SCAN at 500 eV (PAW, Γ point, dipole correction) then relaxed it for up to 12 steps, towards 0.12 eV/Å. Atoms tagged 0 stayed where the potentials put them, and those tagged 2 moved as one body. The undoped stacks' and crystalline oxides' values were calculated beforehand in the DFT code, with the same PAW files. A threshold shift is the vacuum step of a blank, which is the same stack with a layer of HfO₂, less this stack's.", "check_against_measurements": "This method missed its check: for six elements, differences between mean shifts were 0.32 V off, where 0.25 was allowed and predicting no change gives 0.44. That supports a large change's direction, and not its size. The other quantities are unchecked. Measured with Y alone, in other stacks: −0.14 V for 0.1 nm of its oxide, and −0.22 V for 0.7 nm (Zheng et al., IEEE Transactions on Electron Devices, 2022).", "limits": "There is no silicon channel, gate metal or fixed charge, and the layer was put at the interface by hand. The potentials have no explicit long-range electrostatics. PET-MAD's energies favour large dipoles more than r²SCAN's do, so it probably exaggerates differences between layers. The slab's free faces can set its gap. The melt's height is fixed by an assumed volume for each oxide, which the added thickness mostly repeats.", "note": "This is one small glass. Its step scatters from glass to glass by 0.6 to 1.2 V, depending on the layer, so only the mean of many is a prediction. A state's shares are as the DFT code divides it among the atoms, and another division would give other shares.", "zero_of_the_shifts": "The blank only adds HfO₂ to HfO₂, which should shift nothing, yet its vacuum step lies 0.26 ± 0.05 V from that of the stack with no layer, for an unknown cause. So the zero of these shifts is unsure by about that much, and those from the blank were mostly more negative than the measured ones.", "threshold_shift_of_all_cells_V": {"mean": -0.417, "standard_error": 0.074, "cells": 127, "mean_from_the_stack_with_no_layer": -0.151}, "r2SCAN": {"vacuum_step_hafnia_less_silica_eV": -0.387, "slab_gap_eV": 4.051, "highest_filled_state_shares": {"Si": 0.0, "O": 0.96, "Hf": 0.04, "Mg": 0.0, "Y": 0.0}, "lowest_empty_state_shares": {"Si": 0.01, "O": 0.39, "Hf": 0.57, "Mg": 0.01, "Y": 0.02}, "threshold_shift_V": -2.015, "largest_force_left_eV_per_angstrom": 0.078, "dopants": {"Mg": {"effective_coordination_number": 4.26, "oxygen_bond_angstrom": 2.027, "share_of_its_oxygens_on_Si": 0.56, "share_of_its_oxygens_on_Hf": 0.44}, "Y": {"effective_coordination_number": 5.84, "oxygen_bond_angstrom": 2.304, "share_of_its_oxygens_on_Si": 0.42, "share_of_its_oxygens_on_Hf": 0.58}}, "Si_O_Si_bridges": 42, "oxygens_on_one_Si": 12, "O_O_bonds": 0}, "structure_from_the_learned_potentials": {"cell_angstrom": [10.5, 10.5, 29.0], "elements": "Si O O O O O Si Si Si O O Si O O O O Si O Si O O Si Si O O O Si O O Si O O Si Si O Si O Si O O Si Si Si O O O O O Si O O O O O O O O O Si O O O Si O Si O Si O O O Si O Hf Hf Hf O O O O O O O O O O O O Hf Hf Hf O O Hf Hf Hf O Hf Hf O Hf Hf O O O O O Hf O O O Hf Hf O Hf O O O Hf O Hf O O O O O O O O Hf O O O O O O Hf Hf Hf O Hf O O O O Mg O O O Y O O Mg Y O Y Y O Y Y O O O O", "tags": "1110001011101001010110000001010001111000110010010101001010110110100101012222112221122111111211222121212111221111211122122111122222122121222111221111111111111111111", "positions_angstrom": [[9.791, 5.264, 11.395], [8.991, 5.185, 9.97], [5.393, 0.984, 10.525], [1.648, 9.165, 5.742], [3.771, 7.743, 5.364], [7.476, 1.032, 6.005], [1.26, 1.996, 13.734], [8.667, 5.42, 8.418], [5.605, 8.573, 13.795], [7.857, 3.164, 13.727], [6.298, 3.615, 11.313], [5.131, 8.196, 6.151], [9.434, 9.507, 12.19], [7.151, 5.95, 8.298], [3.136, 3.356, 7.307], [6.831, 9.071, 12.796], [9.757, 3.975, 6.396], [9.984, 3.762, 11.971], [4.71, 3.02, 7.279], [1.62, 9.534, 12.484], [2.007, 4.441, 9.414], [0.182, 9.459, 6.358], [2.316, 7.725, 6.06], [6.136, 0.165, 8.027], [9.752, 8.157, 6.02], [8.655, 4.036, 7.584], [6.038, 0.501, 6.467], [0.318, 1.267, 12.646], [9.465, 2.635, 5.59], [2.252, 5.648, 10.518], [4.958, 1.707, 6.341], [1.26, 6.576, 5.641], [10.224, 6.617, 6.206], [2.652, 9.728, 13.788], [4.504, 4.208, 13.958], [5.905, 2.549, 10.201], [6.103, 6.249, 17.595], [5.891, 5.716, 7.309], [1.317, 1.88, 8.609], [0.708, 3.971, 7.113], [6.634, 0.444, 9.555], [3.059, 4.666, 13.32], [0.189, 0.71, 8.768], [9.818, 6.382, 7.777], [7.769, 0.984, 12.536], [0.458, 9.828, 7.934], [9.933, 0.17, 5.642], [7.425, 1.929, 9.749], [9.016, 1.282, 6.358], [2.998, 2.767, 17.062], [6.062, 6.858, 6.135], [0.185, 0.246, 10.315], [9.345, 1.273, 7.979], [4.539, 5.926, 8.201], [3.115, 6.966, 9.963], [2.402, 7.455, 7.67], [8.755, 5.853, 12.517], [9.585, 5.311, 5.467], [0.315, 10.328, 11.888], [3.176, 5.072, 11.742], [4.741, 8.423, 7.722], [2.426, 0.866, 14.112], [7.589, 1.593, 14.123], [5.104, 2.772, 8.824], [7.875, 9.927, 11.97], [5.697, 9.625, 5.644], [1.774, 3.389, 8.178], [0.753, 6.006, 11.113], [5.662, 4.224, 6.709], [6.248, 8.85, 15.292], [3.788, 7.325, 8.477], [7.515, 9.854, 10.363], [4.338, 4.505, 23.196], [7.838, 9.757, 23.214], [6.088, 1.84, 22.1], [7.838, 0.725, 21.822], [3.081, 6.049, 16.935], [10.167, 9.684, 19.438], [6.089, 8.463, 23.584], [4.339, 3.252, 21.611], [7.842, 8.506, 21.629], [5.464, 7.02, 13.466], [5.588, 2.65, 17.182], [6.086, 5.652, 23.629], [6.084, 0.406, 23.636], [0.355, 2.508, 14.957], [5.847, 7.164, 19.946], [2.614, 9.804, 17.168], [4.349, 9.401, 19.737], [4.338, 6.498, 18.56], [4.009, 0.147, 16.014], [4.338, 0.724, 21.814], [0.883, 7.925, 19.384], [9.846, 4.787, 18.052], [4.337, 9.759, 23.211], [0.837, 0.726, 21.815], [0.838, 4.506, 23.202], [7.656, 6.909, 18.993], [4.34, 8.504, 21.628], [4.395, 2.48, 18.969], [7.836, 4.504, 23.2], [0.93, 5.618, 18.901], [2.588, 0.409, 23.632], [8.893, 3.557, 16.482], [6.236, 9.944, 19.639], [2.191, 9.796, 19.3], [2.589, 7.094, 22.109], [9.584, 3.213, 23.575], [9.491, 7.115, 19.925], [8.189, 0.92, 17.802], [1.455, 6.88, 15.651], [0.844, 1.024, 19.333], [9.591, 8.465, 23.585], [8.227, 10.257, 19.445], [8.799, 6.336, 17.319], [2.165, 8.87, 15.095], [7.838, 5.98, 21.816], [9.587, 1.843, 22.104], [4.219, 0.518, 18.45], [9.589, 7.096, 22.11], [2.59, 5.653, 23.629], [2.541, 1.954, 19.927], [9.405, 1.576, 20.008], [2.835, 7.336, 19.916], [0.667, 5.03, 16.353], [2.589, 3.213, 23.567], [0.833, 3.252, 21.618], [9.589, 0.408, 23.636], [2.588, 1.842, 22.098], [7.837, 3.253, 21.614], [4.229, 8.522, 17.912], [9.588, 5.653, 23.63], [0.839, 5.977, 21.815], [10.107, 6.986, 14.936], [0.838, 8.503, 21.628], [9.774, 1.724, 16.58], [0.838, 9.76, 23.21], [6.088, 7.095, 22.108], [6.087, 3.211, 23.569], [2.19, 4.417, 17.714], [7.8, 8.679, 18.005], [3.877, 4.541, 18.938], [4.339, 5.978, 21.811], [2.588, 8.465, 23.582], [7.847, 2.873, 19.731], [2.242, 5.79, 14.134], [0.321, 2.919, 18.184], [6.154, 1.35, 14.794], [6.452, 5.188, 13.083], [2.224, 3.235, 13.356], [6.088, 2.139, 19.951], [8.294, 2.772, 11.655], [6.011, 10.48, 16.919], [7.516, 5.557, 15.002], [4.161, 2.221, 15.311], [6.874, 4.395, 16.815], [1.301, 8.103, 17.402], [9.593, 4.671, 14.449], [8.139, 7.569, 15.719], [0.908, 0.558, 17.285], [7.984, 4.596, 18.913], [4.202, 9.39, 13.449], [8.682, 0.881, 15.084]]}, "structure_after_r2SCAN": {"cell_angstrom": [10.5, 10.5, 29.0], "elements": "Si O O O O O Si Si Si O O Si O O O O Si O Si O O Si Si O O O Si O O Si O O Si Si O Si O Si O O Si Si Si O O O O O Si O O O O O O O O O Si O O O Si O Si O Si O O O Si O Hf Hf Hf O O O O O O O O O O O O Hf Hf Hf O O Hf Hf Hf O Hf Hf O Hf Hf O O O O O Hf O O O Hf Hf O Hf O O O Hf O Hf O O O O O O O O Hf O O O O O O Hf Hf Hf O Hf O O O O Mg O O O Y O O Mg Y O Y Y O Y Y O O O O", "tags": "1110001011101001010110000001010001111000110010010101001010110110100101012222112221122111111211222121212111221111211122122111122222122121222111221111111111111111111", "positions_angstrom": [[9.774, 5.344, 11.362], [9.023, 5.083, 9.931], [5.419, 0.981, 10.505], [1.648, 9.165, 5.742], [3.771, 7.743, 5.364], [7.476, 1.032, 6.005], [1.13, 2.035, 13.622], [8.667, 5.42, 8.418], [5.441, 8.584, 13.577], [7.752, 3.163, 13.575], [6.298, 3.65, 11.227], [5.131, 8.196, 6.151], [9.36, 9.506, 12.174], [7.151, 5.95, 8.298], [3.136, 3.356, 7.307], [6.749, 9.072, 12.677], [9.757, 3.975, 6.396], [9.999, 3.884, 12.042], [4.71, 3.02, 7.279], [1.541, 9.549, 12.338], [1.974, 4.464, 9.384], [0.182, 9.459, 6.358], [2.316, 7.725, 6.06], [6.136, 0.165, 8.027], [9.752, 8.157, 6.02], [8.655, 4.036, 7.584], [6.038, 0.501, 6.467], [0.204, 1.32, 12.505], [9.465, 2.635, 5.59], [2.22, 5.677, 10.479], [4.958, 1.707, 6.341], [1.26, 6.576, 5.641], [10.224, 6.617, 6.206], [2.553, 9.752, 13.643], [4.442, 4.267, 13.882], [5.927, 2.539, 10.172], [5.808, 6.183, 17.349], [5.891, 5.716, 7.309], [1.317, 1.88, 8.609], [0.708, 3.971, 7.113], [6.653, 0.443, 9.532], [2.988, 4.663, 13.239], [0.189, 0.71, 8.768], [9.818, 6.382, 7.777], [7.684, 0.996, 12.362], [0.458, 9.828, 7.934], [9.933, 0.17, 5.642], [7.437, 1.929, 9.697], [9.016, 1.282, 6.358], [2.758, 2.717, 16.777], [6.062, 6.858, 6.135], [0.077, 0.23, 10.274], [9.345, 1.273, 7.979], [4.539, 5.926, 8.201], [3.119, 6.984, 9.955], [2.402, 7.455, 7.67], [8.642, 5.951, 12.35], [9.585, 5.311, 5.467], [0.219, 10.338, 11.838], [3.142, 5.036, 11.658], [4.741, 8.423, 7.722], [2.223, 0.849, 14.012], [7.462, 1.595, 13.943], [5.104, 2.772, 8.824], [7.818, 9.921, 11.887], [5.697, 9.625, 5.644], [1.774, 3.389, 8.178], [0.725, 6.082, 11.034], [5.662, 4.224, 6.709], [6.035, 8.786, 15.088], [3.788, 7.325, 8.477], [7.523, 9.81, 10.269], [4.052, 4.45, 22.883], [7.552, 9.703, 22.901], [5.802, 1.786, 21.786], [7.552, 0.671, 21.508], [2.804, 5.989, 16.691], [9.882, 9.631, 19.136], [5.804, 8.408, 23.27], [4.053, 3.197, 21.298], [7.556, 8.452, 21.315], [5.234, 7.068, 13.14], [5.34, 2.67, 16.95], [5.8, 5.598, 23.315], [5.799, 0.352, 23.322], [0.19, 2.566, 14.8], [5.546, 7.166, 19.653], [2.398, 9.814, 16.914], [4.068, 9.348, 19.456], [4.04, 6.435, 18.284], [3.841, 0.098, 15.747], [4.052, 0.67, 21.501], [0.611, 7.876, 19.093], [9.572, 4.82, 17.841], [4.052, 9.705, 22.898], [0.552, 0.671, 21.501], [0.552, 4.452, 22.888], [7.351, 6.88, 18.701], [4.054, 8.45, 21.314], [4.133, 2.446, 18.687], [7.551, 4.45, 22.886], [0.686, 5.65, 18.636], [2.302, 0.354, 23.319], [8.654, 3.553, 16.28], [5.965, 9.9, 19.233], [1.932, 9.765, 19.044], [2.304, 7.04, 21.795], [9.299, 3.158, 23.261], [9.204, 7.042, 19.613], [7.933, 0.89, 17.508], [1.271, 6.883, 15.444], [0.588, 0.974, 19.08], [9.305, 8.411, 23.271], [7.973, 10.243, 19.161], [8.519, 6.311, 17.038], [2.051, 8.829, 14.887], [7.553, 5.926, 21.503], [9.301, 1.789, 21.79], [3.926, 0.48, 18.165], [9.304, 7.042, 21.796], [2.304, 5.599, 23.316], [2.272, 1.917, 19.632], [9.126, 1.553, 19.692], [2.574, 7.306, 19.625], [0.4, 5.045, 16.13], [2.303, 3.159, 23.253], [0.548, 3.198, 21.304], [9.303, 0.354, 23.322], [2.302, 1.788, 21.784], [7.552, 3.199, 21.301], [3.942, 8.48, 17.624], [9.302, 5.599, 23.316], [0.554, 5.923, 21.502], [9.943, 7.016, 14.707], [0.552, 8.449, 21.314], [9.554, 1.732, 16.367], [0.552, 9.705, 22.897], [5.803, 7.041, 21.794], [5.801, 3.156, 23.255], [1.891, 4.324, 17.461], [7.548, 8.645, 17.688], [3.558, 4.488, 18.686], [4.053, 5.924, 21.497], [2.302, 8.411, 23.268], [7.548, 2.851, 19.405], [2.076, 5.763, 13.955], [0.107, 2.947, 17.944], [6.026, 1.335, 14.587], [6.315, 5.273, 12.877], [2.222, 3.187, 13.293], [5.823, 2.06, 19.653], [8.333, 2.833, 11.604], [5.786, 10.349, 16.749], [7.329, 5.623, 14.754], [4.024, 2.183, 15.093], [6.619, 4.4, 16.494], [1.048, 8.12, 17.135], [9.428, 4.704, 14.314], [7.996, 7.635, 15.477], [0.667, 0.555, 17.04], [7.687, 4.601, 18.649], [4.087, 9.465, 13.218], [8.579, 0.844, 14.84]]}, "run_times": ["melt and quench of 2 cells with the learned potential PET-MAD, 64 runs (163 atoms): 2,088 to 6,359 s each on 4 vCPUs (AMD EPYC, Intel Xeon).", "r²SCAN relaxation, 127 runs (163 atoms): 118 to 863 s each on 16 vCPUs (AMD EPYC, Intel Xeon).", "HSE06 single point, 4 runs (163 atoms): 732 to 803 s each on 16 vCPUs (AMD EPYC, Intel Xeon)."]}